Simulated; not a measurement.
{"material": "Cmcm ZrSi₂(001) on Pm-3m NbIr₃(110)", "family": "joints between two conductors", "design": {"substrate": "NbIr3", "film": "ZrSi2", "fit": 1}, "method": "One abrupt interface between two stoichiometric slabs in vacuum, at 0 K, with the film strained to the substrate. Indices are on the axes of each space group's standard setting. Each crystal was relaxed beforehand in r²SCAN+rVV10 in VASP. The learned potential PET-MAD ranked its faces and endings, and with D3 chose the arrangement, and but for magnetic metals and some other magnets set the film's thinning and inner displacements and each slab's far face, which DFT holds as they are. r²SCAN+rVV10 in our DFT code (PAW, 480 eV, dipole correction) relaxed up to 6 Å on each side of the interface, and the same atoms of each slab alone, for up to three pairs of endings. The values are those of the pair with the highest work of separation less the cost of its two cuts, which is the potential's less what the bare slabs gain in DFT.", "check_against_measurements": {"summary": "The works were compared with published values for 30 pairs. The 6 pairs of solid elements, whose values rest on estimated surface energies, were 0.27 J/m² off (root mean square), but the 24 of a metal on a carbide, nitride or boride, mostly measured as liquid drops and then raised by 28% (the median by which the solid metals' calculated surface energies exceed their liquids' measured surface tensions), were 1.3 J/m² too high on average, and their differences hardly beat predicting none (1.15 against 1.26 J/m²). The work functions of 41 faces, nearly all of elements, were 0.31 eV off, and 0.11 eV too low on average. Works between other compounds, and the distance, are unchecked. About a fifth of the library was added after this comparison: most of its magnets, ordered alloys and semimetals, every crystal of over 24 atoms, and those with Pr, Nd or a noble gas.", "properties": {"work of separation": {"bar": "missed, with an error in a change of 1.18 J/m², against a bar of 0.45 and 1.44 for predicting no change", "least_change_taken_as_resolved": "1.45 J/m²"}, "contact potential": {"bar": "missed, with an error in a change of 0.41 eV, against a bar of 0.30 and 0.82 for predicting no change", "least_change_taken_as_resolved": "0.45 eV"}}}, "warnings": ["Nothing tests how far the two crystals would react in time, or whether this interface could be grown. Other faces, endings or oxygen contents can give very different values."], "caution": "Some of these results are doubtful; see the notes after them.", "substrate": {"formula": "NbIr3", "space_group": "Pm-3m", "lattice_lengths_A": [3.888, 3.888, 3.888], "face": "(110)", "cells_in_the_ending": 1, "outer_planes_before_relaxing": "Ir₂, NbIr at 1.4 Å, Ir₂ at 2.7 Å", "on_the_relaxed_bare_face": "each element's outermost atom lies at a depth of 0.0 Å for Ir and 1.2 Å for Nb", "bare_work_function_eV": 4.61}, "film": {"formula": "ZrSi2", "space_group": "Cmcm", "lattice_lengths_A": [3.682, 14.811, 3.664], "face": "(001)", "cells_in_the_ending": 1, "outer_planes_before_relaxing": "ZrSi₂, ZrSi₂ at 1.8 Å", "on_the_relaxed_bare_face": "each element's outermost atom lies at a depth of 0.0 Å for Si and 0.3 Å for Zr", "note": "The lattice lengths are the unstrained crystal's, and the bare levels the strained film's.", "bare_work_function_eV": 4.53}, "fit": "3 cells of ZrSi₂(001) on 4 of NbIr₃(110), with [3-10] along [1-12], in 85.5 Å² and 143 atoms; the film is strained by +5.0% and −0.4% in the plane and −1.0% along its normal", "values": {"work_of_separation_J_per_m2": 4.6, "shortest_distance_across_A": 2.29, "contact_potential_eV": -0.08}, "standard_errors": {}, "definitions": {"work_of_separation_J_per_m2": "The energy to part the interface into two relaxed slabs, with the film still strained.", "shortest_distance_across_A": "The shortest distance between an atom of the substrate and one of the film.", "contact_potential_eV": "The film's work function less the substrate's, on the bare faces that join."}, "search": ["the learned potential PET-MAD, with D3's dispersion, relaxed 32 placings of 2 pairs of endings, and has a work of separation of 4.82 J/m² for this one", "NbIr₃ ends, before relaxing and in one cell of its face, in Ir₂, NbIr at 1.4 Å, Ir₂ at 2.7 Å", "ZrSi₂ ends, before relaxing and in one cell of its face, in ZrSi₂, ZrSi₂ at 1.8 Å"], "other_endings": ["in the same DFT with NbIr₃ ending in NbIr, Ir₂ at 1.4 Å, NbIr at 2.7 Å, which ranks 1.23 J/m² behind: contact potential +0.61 eV and work of separation 3.36 J/m², with a bare work function of 3.92 eV for NbIr₃ and Si–Ir nearest across (its joined cell's furthest atom, of Si, moved 0.27 Å)"], "bonding": "shortest distance across 2.29 Å (Si–Ir, the film's atom first); contacts within 1.17 times their covalent radii and 0.7 Å of both atoms' shortest: Si–Ir 16.4 per nm² at 2.29–2.94 Å, Si–Nb 2.3 per nm² at 2.65 Å, Zr–Ir 10.5 per nm² at 2.79–2.98 Å, Zr–Nb 2.3 per nm² at 3.19 Å", "structure": {"cell_A": [[7.776, 5.498, 0.0], [-7.776, 5.498, 0.0], [0.0, 0.0, 38.4]], "symbols": "Nb Ir Ir Ir Nb Ir Ir Ir Nb Ir Ir Ir Nb Ir Ir Ir Nb Ir Ir Ir Nb Ir Ir Ir Nb Ir Ir Ir Nb Ir Ir Ir Nb Ir Ir Ir Nb Ir Ir Ir Nb Ir Ir Ir Nb Ir Ir Ir Nb Ir Ir Ir Nb Ir Ir Ir Nb Ir Ir Ir Nb Ir Ir Ir Nb Ir Ir Ir Nb Ir Ir Ir Nb Ir Ir Ir Nb Ir Ir Ir Zr Si Si Zr Si Si Zr Si Si Zr Si Si Zr Si Si Zr Si Si Zr Si Si Zr Si Si Zr Si Si Zr Si Si Zr Si Si Zr Si Si Zr Si Si Zr Si Si Zr Si Si Zr Si Si Zr Si Si Zr Si Si Zr Si Si Zr Si Si Zr Si Si", "substrate_atoms": 80, "positions_from_the_learned_potential_A": [[3.89, 2.75, 6.65], [-3.89, 5.49, 6.66], [-1.94, 9.61, 7.81], [-1.94, 6.88, 7.81], [-3.89, 5.5, 9.26], [-3.89, 8.24, 9.24], [-1.94, 6.87, 10.64], [-1.94, 9.62, 10.64], [-3.89, 8.25, 12.01], [-3.89, 5.5, 12.01], [-1.94, 9.62, 13.39], [-1.94, 6.87, 13.39], [-3.89, 5.5, 14.75], [3.89, 2.76, 14.77], [-1.97, 6.87, 16.1], [5.82, 4.14, 16.13], [3.88, 2.75, 17.59], [-3.85, 5.5, 17.54], [-1.83, 9.62, 18.84], [-1.94, 6.89, 18.84], [0.0, 2.75, 6.65], [0.0, 10.99, 6.66], [1.94, 4.11, 7.81], [1.94, 1.38, 7.81], [-0.0, 11.0, 9.26], [-0.0, 2.75, 9.24], [1.94, 1.38, 10.64], [1.94, 4.12, 10.64], [0.0, 2.75, 12.01], [0.0, 0.0, 12.01], [1.94, 4.12, 13.39], [1.94, 1.37, 13.39], [-7.77, 5.5, 14.81], [0.0, 2.75, 14.74], [-5.8, 6.87, 16.15], [1.95, 4.14, 16.14], [-0.01, 2.75, 17.37], [-7.73, 5.5, 17.47], [1.81, 4.1, 18.86], [-5.82, 6.86, 18.91], [0.0, 8.25, 6.65], [0.0, 5.49, 6.66], [1.94, 9.61, 7.81], [1.94, 6.88, 7.81], [-0.0, 5.5, 9.26], [-0.0, 8.24, 9.24], [1.94, 6.87, 10.64], [1.94, 9.62, 10.64], [0.0, 8.25, 12.01], [0.0, 5.5, 12.01], [1.94, 9.62, 13.39], [1.94, 6.87, 13.39], [-0.0, 5.5, 14.8], [0.0, 8.25, 14.74], [1.95, 6.86, 16.14], [-5.8, 4.13, 16.15], [-0.01, 8.25, 17.37], [-0.07, 5.5, 17.48], [-5.83, 4.14, 18.91], [1.82, 6.9, 18.86], [-3.89, 2.75, 6.65], [3.89, 5.49, 6.66], [-1.94, 4.11, 7.81], [-1.94, 1.38, 7.81], [3.89, 5.5, 9.26], [3.89, 8.24, 9.24], [-1.94, 1.38, 10.64], [-1.94, 4.12, 10.64], [3.89, 8.25, 12.01], [3.89, 5.5, 12.01], [-1.94, 4.12, 13.39], [5.83, 6.87, 13.39], [3.88, 5.5, 14.8], [3.89, 8.24, 14.77], [5.82, 6.86, 16.13], [-1.97, 4.12, 16.1], [3.88, 8.24, 17.59], [3.89, 5.5, 17.58], [-1.95, 4.11, 18.83], [-1.83, 1.38, 18.84], [-3.91, 5.49, 31.45], [1.77, 5.5, 31.75], [-1.78, 7.33, 31.42], [0.57, 7.33, 29.87], [-4.85, 7.33, 29.72], [-1.67, 5.49, 29.79], [-3.88, 5.5, 27.93], [1.37, 5.5, 27.96], [-1.66, 7.33, 27.92], [0.53, 7.33, 26.14], [-4.79, 7.33, 26.14], [-1.68, 5.49, 26.14], [-3.92, 5.5, 24.31], [1.49, 5.5, 24.31], [-1.68, 7.35, 24.37], [0.59, 7.32, 22.55], [-4.99, 7.25, 22.39], [-1.62, 5.49, 22.66], [-3.91, 5.5, 20.5], [1.63, 5.5, 20.72], [-1.74, 7.29, 21.1], [3.87, 7.33, 31.45], [1.77, 1.83, 31.75], [-1.78, 3.66, 31.42], [0.57, 3.66, 29.87], [-4.85, 3.66, 29.72], [-1.67, 1.83, 29.79], [3.9, 7.33, 27.93], [1.37, 1.83, 27.96], [-1.66, 3.66, 27.92], [0.53, 3.66, 26.14], [-4.79, 3.66, 26.14], [-1.68, 1.83, 26.14], [3.85, 7.37, 24.32], [1.42, 1.79, 24.3], [-1.68, 3.64, 24.37], [0.59, 3.66, 22.56], [-5.0, 3.74, 22.39], [-1.71, 1.8, 22.58], [3.85, 7.5, 20.68], [0.14, 2.55, 20.0], [-1.74, 3.7, 21.1], [3.87, 3.66, 31.45], [1.77, 9.16, 31.75], [5.99, 5.49, 31.42], [-7.2, 5.49, 29.87], [2.93, 5.5, 29.72], [-1.67, 9.16, 29.79], [3.9, 3.66, 27.93], [1.37, 9.16, 27.96], [6.11, 5.5, 27.92], [-7.24, 5.5, 26.14], [2.98, 5.5, 26.14], [-1.68, 9.16, 26.14], [3.85, 3.62, 24.33], [1.42, 9.21, 24.3], [6.09, 5.5, 24.36], [-7.28, 5.5, 22.4], [3.18, 5.49, 22.49], [-1.7, 9.19, 22.57], [3.85, 3.49, 20.68], [0.15, 8.44, 19.99], [5.91, 5.5, 20.79]], "relaxed_positions_A": [[3.89, 2.75, 6.65], [-3.89, 5.49, 6.66], [-1.94, 9.61, 7.81], [-1.94, 6.88, 7.81], [-3.89, 5.5, 9.26], [-3.89, 8.24, 9.24], [-1.94, 6.87, 10.64], [-1.94, 9.62, 10.64], [-3.89, 8.25, 12.01], [-3.89, 5.5, 12.01], [-1.94, 9.62, 13.39], [-1.94, 6.87, 13.39], [-3.89, 5.5, 14.75], [3.89, 2.75, 14.77], [-1.97, 6.88, 16.08], [5.83, 4.14, 16.11], [3.88, 2.75, 17.63], [-3.86, 5.5, 17.53], [-1.81, 9.61, 18.88], [-1.95, 6.87, 18.84], [0.0, 2.75, 6.65], [0.0, 10.99, 6.66], [1.94, 4.11, 7.81], [1.94, 1.38, 7.81], [-0.0, 11.0, 9.26], [-0.0, 2.75, 9.24], [1.94, 1.38, 10.64], [1.94, 4.12, 10.64], [0.0, 2.75, 12.01], [0.0, 0.0, 12.01], [1.94, 4.12, 13.39], [1.94, 1.37, 13.39], [-7.77, 5.5, 14.83], [0.0, 2.75, 14.74], [-5.8, 6.88, 16.12], [1.96, 4.13, 16.13], [-0.0, 2.75, 17.42], [-7.73, 5.5, 17.48], [1.82, 4.12, 18.86], [-5.84, 6.84, 18.89], [0.0, 8.25, 6.65], [0.0, 5.49, 6.66], [1.94, 9.61, 7.81], [1.94, 6.88, 7.81], [-0.0, 5.5, 9.26], [-0.0, 8.24, 9.24], [1.94, 6.87, 10.64], [1.94, 9.62, 10.64], [0.0, 8.25, 12.01], [0.0, 5.5, 12.01], [1.94, 9.62, 13.39], [1.94, 6.87, 13.39], [0.0, 5.5, 14.81], [0.0, 8.25, 14.74], [1.96, 6.86, 16.13], [-5.8, 4.12, 16.12], [-0.0, 8.25, 17.42], [-0.07, 5.5, 17.46], [-5.84, 4.16, 18.89], [1.83, 6.88, 18.86], [-3.89, 2.75, 6.65], [3.89, 5.49, 6.66], [-1.94, 4.11, 7.81], [-1.94, 1.38, 7.81], [3.89, 5.5, 9.26], [3.89, 8.24, 9.24], [-1.94, 1.38, 10.64], [-1.94, 4.12, 10.64], [3.89, 8.25, 12.01], [3.89, 5.5, 12.01], [-1.94, 4.12, 13.39], [5.83, 6.87, 13.39], [3.89, 5.5, 14.82], [3.89, 8.24, 14.77], [5.83, 6.86, 16.11], [-1.97, 4.12, 16.08], [3.88, 8.25, 17.63], [3.91, 5.5, 17.54], [-1.95, 4.13, 18.84], [-1.81, 1.39, 18.88], [-3.94, 5.5, 31.51], [1.73, 5.5, 31.81], [-1.82, 7.33, 31.49], [0.54, 7.33, 29.94], [-4.88, 7.33, 29.79], [-1.7, 5.49, 29.85], [-3.91, 5.5, 27.99], [1.34, 5.5, 28.02], [-1.7, 7.33, 27.98], [0.5, 7.33, 26.21], [-4.83, 7.33, 26.2], [-1.72, 5.5, 26.2], [-3.97, 5.5, 24.36], [1.47, 5.5, 24.38], [-1.72, 7.34, 24.41], [0.51, 7.33, 22.63], [-5.01, 7.27, 22.41], [-1.68, 5.5, 22.65], [-3.9, 5.5, 20.51], [1.52, 5.5, 20.73], [-1.76, 7.35, 21.07], [3.83, 7.33, 31.51], [1.73, 1.83, 31.81], [-1.82, 3.66, 31.49], [0.54, 3.66, 29.94], [-4.88, 3.66, 29.79], [-1.7, 1.83, 29.85], [3.86, 7.33, 27.99], [1.34, 1.83, 28.02], [-1.7, 3.66, 27.98], [0.5, 3.66, 26.21], [-4.83, 3.67, 26.2], [-1.72, 1.83, 26.2], [3.8, 7.35, 24.37], [1.44, 1.8, 24.35], [-1.72, 3.65, 24.41], [0.51, 3.66, 22.63], [-5.01, 3.73, 22.41], [-1.77, 1.79, 22.63], [3.81, 7.46, 20.72], [0.24, 2.59, 20.05], [-1.76, 3.64, 21.07], [3.83, 3.66, 31.51], [1.73, 9.16, 31.81], [5.96, 5.49, 31.49], [-7.24, 5.49, 29.94], [2.89, 5.5, 29.79], [-1.7, 9.16, 29.85], [3.86, 3.66, 27.99], [1.34, 9.16, 28.02], [6.08, 5.5, 27.98], [-7.28, 5.5, 26.21], [2.95, 5.5, 26.2], [-1.72, 9.16, 26.2], [3.8, 3.64, 24.37], [1.44, 9.2, 24.35], [6.05, 5.5, 24.42], [-7.32, 5.5, 22.43], [3.08, 5.5, 22.52], [-1.77, 9.2, 22.63], [3.81, 3.54, 20.72], [0.24, 8.4, 20.05], [5.9, 5.5, 20.84]], "largest_force_eV_per_A": 0.052}, "notes_on_the_results": {"warnings": ["The joined cell has rearranged, moving an atom of Si in ZrSi₂ by 1.5 Å, and another search could end elsewhere."]}, "run_times": ["structure search with the learned potential PET-MAD and D3 (143 atoms): 388 s on 16 vCPUs (AMD EPYC).", "r²SCAN+rVV10 relaxation of a slab in our DFT code, 5 runs (63 to 143 atoms): 59 to 324 s each on 16 vCPUs (AMD EPYC, Intel Xeon).", "r²SCAN+rVV10 single point of a slab in our DFT code, 2 runs (143 atoms): 164 to 190 s each on 60 vCPUs (Intel Xeon).", "r²SCAN+rVV10 single point of a slab in our DFT code, 3 runs (63 to 80 atoms): 41 to 172 s each on 16 vCPUs (AMD EPYC, Intel Xeon)."]}